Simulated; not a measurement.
{"formula": "NiP2O6", "space_group": "C2/c", "property": "electronic permittivity and Born charges", "method": {"name": "HSE06 perturbation theory, with the ions held, on the structure from r²SCAN+U (U = 2.4 eV on Ni), in its magnetic order", "program": "dft", "known_error": "In our tests of HSE06 on 15 magnetic insulators, beside four in which it gave no value or didn't finish, the electronic permittivity was typically 6% from the measured one, and no crystal's mean error was much over 10%, except in two compounds of Eu, whose values were 20 and 51% too high."}, "notes": ["The indices and the reflectance, at normal incidence, hold well below the gap and above the vibrations, and the polarisability is by Clausius and Mossotti's relation. A single permittivity is a mean over directions, and the single index and the reflectance follow from the mean electronic permittivity. The principal indices are listed lowest first, and the birefringence is their spread.", "Tensors have x along a and y in the plane of a and b, and a Born tensor is that of the atom at its site's listed position, with a row for each direction of the field. An element's sites are numbered in the structure's order.", "The structure's stability wasn't tested in HSE06.", "The remaining notes are on the crystal's structure and ground state.", "A crystal with this formula and space group has been made, but this one began from another, predicted structure, and needn't have the same arrangement of atoms.", "In our tests on oxides of divalent Mn or Ni, the gap in r²SCAN with a U was mostly too narrow, by up to 1.8 eV.", "r²SCAN+U can choose the wrong magnetic order, or give one to a crystal that really has none."], "values": {"electronic_permittivity": 2.79, "refractive_index": 1.67, "principal_refractive_indices": [1.661, 1.671, 1.679], "birefringence": 0.018, "reflectance_below_the_gap": 0.063, "electronic_polarisability_Å3_per_formula_unit": 8.91, "electronic_permittivity_tensor": [[2.77, 0, 0.02], [0, 2.82, 0], [0.02, 0, 2.78]], "born_charges_e": [{"site": "Ni", "mean": 2.29, "tensor": [[2.5, 0, 0.21], [0, 2.31, 0], [0.16, 0, 2.06]]}, {"site": "P", "mean": 3.84, "tensor": [[3.48, 0.53, -0.22], [0.05, 3.84, 0.08], [-0.15, 0.07, 4.2]]}, {"site": "O1", "mean": -1.61, "tensor": [[-2.02, -0.43, -0.37], [-0.32, -1.24, 0.12], [-0.36, 0.07, -1.57]]}, {"site": "O2", "mean": -1.57, "tensor": [[-1.41, -0.72, 0.01], [-0.59, -2.19, -0.08], [0.02, -0.11, -1.1]]}, {"site": "O3", "mean": -1.81, "tensor": [[-1.29, 0.35, 0.47], [0.29, -1.57, -0.95], [0.42, -1.14, -2.56]]}]}, "structure": {"cell": {"a": 9.63, "b": 8.739, "c": 4.994, "beta": 108.16}, "sites": [["Ni", "4e", 0, 0.1038, 0.25], ["P", "8f", 0.2114, 0.4086, 0.239], ["O", "8f", 0.1246, 0.0752, 0.6619], ["O", "8f", 0.1476, 0.2533, 0.1919], ["O", "8f", 0.1466, 0.495, 0.4566]], "relaxed_in": "r²SCAN+U (U = 2.4 eV on Ni)", "starting_structure": "a calculated one from the Alexandria database"}, "ground_state": {"method": "r²SCAN+U", "program": "dft", "energy_above_hull_meV_per_atom": 0, "magnetic_order": "antiferromagnetic"}, "run_times": {"this_property": ["HSE06 single point (36 atoms, 6 k-points, spin-polarised): 32 s on 16 vCPUs (Intel Xeon).", "HSE06 DFPT permittivity and Born charges with their ground state (36 atoms, 6 k-points, spin-polarised): 25 min on 16 vCPUs (Intel Xeon).", "Together these used 6.7 vCPU-hours."]}}